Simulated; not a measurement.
{"formula": "AgMgGaSe3", "space_group": "Cm", "property": "point defect", "of": {"defect": "Si on Ga's site"}, "method": {"name": "HSE06 supercell at one k-point, with the atoms held where r²SCAN+rVV10 left them after a search in PBEsol, and corrected for its size", "program": "VASP 6.6.1, with our DFT code for the band gap and the permittivities, and pydefect 0.10.1 for the correction", "known_error": "Twenty donors' levels were 0.13 eV from measured ones on average, but the eight deeper than 0.1 eV were 0.3 off and the worst 1.2."}, "notes": ["Charges from +1 to −1 were calculated, in a supercell of 48 atoms whose images lie 10.1 Å apart. There, at one mean-value k-point, away from Γ, VASP relaxed eleven defect structures with PBEsol, and then, with r²SCAN+rVV10, the best at each charge that the defect held. A relaxation stops, often at its first step in the second functional, once it is predicted to gain under 4 meV more in the first or 8 meV in the second, and that gain is counted. One that runs out of steps may have up to 50 meV left. The size correction (after Kumagai and Oba) uses a static permittivity of 8.3 to 9.9 by axis.", "Only the nearest neighbours are listed, so longer bonds may be left out.", "The remaining notes are on the crystal's structure and ground state.", "r²SCAN+rVV10 puts Cu's and Ag's filled d levels too high, so such a compound's gap is typically 0.6 to 1.1 eV too narrow, and can close."], "caution": "Some of these results are doubtful; see the notes after them.", "values": {"host_band_gap_eV": 1.3, "stable_charges": [1, 0], "further_charges_may_be_stable": true, "transition_levels": [{"charges": "+1/0", "above_valence_band_eV": null, "below_conduction_band_eV": null}]}, "structure": {"cell": {"a": 13.7, "b": 4.051, "c": 6.013, "beta": 115.65}, "sites": [["Ag", "2a", 0, 0, 0], ["Mg", "2a", 0.3271, 0, 0.3167], ["Ga", "2a", 0.6588, 0, 0.6695], ["Se", "2a", 0.1665, 0, 0.4377], ["Se", "2a", 0.4977, 0, 0.7179], ["Se", "2a", 0.8182, 0, 0.0538]], "relaxed_in": "r²SCAN+rVV10", "starting_structure": "a calculated one, made by putting other elements into a structure from the Materials Project or the Crystallography Open Database and relaxing it with the learned potential PET-OMat"}, "ground_state": {"method": "r²SCAN+rVV10", "program": "our DFT code", "energy_above_hull_meV_per_atom": 37, "magnetic_order": "none"}, "notes_on_the_results": {"notes": ["VASP then ran HSE06 on three of the defect's structures and on the perfect cell, with the atoms held. Those are the states that were stable in r²SCAN or might become so, and the hybrid hasn't tested any other charge. The valence-band top is the perfect cell's highest level, moved by r²SCAN's step from its k-point to the true top, and the gap of 1.3 eV is HSE06's by our DFT code.", "As the Fermi level rises through the gap, the defect's charge goes from +1 to 0. (+1/0) isn't settled: at a charge of 0, the search for a trapped electron found only one that has at most a quarter of its orbital on any one atom, and whose depth this method can't give. It isn't known whether the defect can turn negative.", "Counting from the valence-band top, the study from r²SCAN+rVV10's energies, in the same gap, has (+1/0) not settled.", "At a charge of +1, it has 4 Se at 2.25 to 2.37 Å, where Ga had 4 Se at 2.35 to 2.49 Å.", "These further numbers aren't settled. By HSE06's own states, at +1, 0 and −1, (+1/0) lies 0.18 eV inside the conduction band."]}, "run_times": {"this_property": ["Our DFT code, r²SCAN single point, 2 runs (6 atoms): 11 s (64 k-points) and 38 s (243 k-points) on 4 vCPUs (Intel Xeon).", "Our DFT code, r²SCAN single point with band energies, 3 runs (6 atoms): from 9 s (135 k-points, bands at 4 k-points) to 66 s (144 k-points, bands at 283 k-points) on 4 vCPUs, summing to 85 s.", "Our DFT code, HSE06 single point with band energies (6 atoms, 135 k-points, bands at 2 k-points): 62 s on 16 vCPUs (AMD EPYC).", "Our DFT code, r²SCAN DFPT Γ-point phonons, permittivity and Born charges with their ground state (6 atoms, 144 k-points, further k-points of its own for the field's response): 1.7 min on 4 vCPUs (AMD EPYC 9R45).", "pydefect, finite-size charge corrections, 16 runs: 2 to 3 s each on 4 vCPUs, summing to 38 s.", "Its runs, timed or not, include those on the perfect crystal, and the semilocal search for the defect's structures."]}}